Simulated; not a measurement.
{"formula": "MgTa2S4", "space_group": "Imm2", "property": "band gap", "method": {"name": "HSE06, without phonons or spin–orbit coupling, but for the values that name the coupling", "program": "dft"}, "notes": ["HSE06's band edges were sought on its k-mesh, at points where the ground state's bands lie at or near their edges, and where its own levels pointed to a narrower gap. So a place that symmetry doesn't fix is usually taken from those bands, and is only rough.", "The change that spin–orbit coupling makes to the gap is from HSE06 made self-consistent with it.", "Coordinates of k are in the reciprocal axes of the conventional cell.", "The remaining notes are on the crystal's structure and ground state.", "The crystal lies 50 meV per atom above another structure of this formula, one from our own calculations in space group Pnnm."], "values": {"band_gap_eV": 0.52, "gap_type": "indirect", "valence_top_at": "zone-boundary point k = (0, 1, 0)", "conduction_bottom_at": "near k = (0.15, 0, 0.46)", "least_direct_gap_eV": 0.92, "least_direct_gap_at": "near k = (0.32, 0, 0)", "band_gap_with_spin_orbit_eV": 0.48, "least_direct_gap_with_spin_orbit_eV": 0.69}, "structure": {"cell": {"a": 3.345, "b": 13.377, "c": 5.734}, "sites": [["Mg", "2a", 0, 0, 0], ["Ta", "4d", 0, 0.2522, 0.0098], ["S", "4d", 0, 0.1326, 0.677], ["S", "4d", 0, 0.3687, 0.674]], "relaxed_in": "r²SCAN", "starting_structure": "a calculated one, made by putting other elements into a structure from the Materials Project or the Crystallography Open Database and relaxing it with the learned potential PET-OMat"}, "ground_state": {"method": "r²SCAN", "program": "dft", "energy_above_hull_meV_per_atom": 50, "band_gap_eV": 0.29, "band_gap_with_spin_orbit_eV": 0.24, "magnetic_order": "none"}, "notes_on_the_results": {"on_the_method": {"known_error": "In our tests on 27 semiconductors to which it gave under 1 eV, HSE06 missed the measured gap by 0.2 eV on average."}}, "run_times": {"this_property": ["HSE06 single point with band energies, 5 runs (7 atoms): from 12 s (36 k-points, bands at 2 k-points) to 29 s (135 k-points, bands at 14 k-points) on 16 vCPUs (AMD EPYC), summing to 1.9 min.", "HSE06 single point (7 atoms, 135 k-points): 35 s on 16 vCPUs (AMD EPYC).", "HSE06+SOC single point with band energies (7 atoms, 36 k-points, bands at 2 k-points): 77 s on 16 vCPUs (AMD EPYC).", "Together these used 61 vCPU-minutes."]}}